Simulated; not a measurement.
{"series": "Loss of NHtBu from La(NHtBu)Z2 as a radical, in the gas", "what_changes": "the ligand Z, which stays", "about": "These values are gathered from the members' own records, and the series may have further members that aren't given here. A pair of members is compared in the methods that have both. The methods disagree on it if two put it in opposite orders, each by more than any stated margin, and it's otherwise too close to tell if one is within that margin. Signs are counted likewise. A percentage is null where the mean size is within the margin. Agreement between methods doesn't show that they're right.", "quantities": [{"quantity": "the reaction's enthalpy at 298 K, in kJ/mol", "methods_and_checks": ["Single points, in Gaussian bases, on PBE0-D3(BJ) structures, with shared vibrational and spin–orbit terms. CCSD(T) is in a triple-zeta basis, with MP2's correction to quadruple zeta. A member may never have been made. The check that follows covers only the members that are marked as within it. On 30 measured transition metals' bond enthalpies (nearly all to F, Cl or methyl, and none of them to Zr or Hf), ωB97M-V is off by a mean of 18 kJ/mol (4.8%), and passes the marks that were set beforehand."], "members": [{"member": "LaCp2(NHtBu) (Z = Cp)", "note": "CCSD(T) is unsure for LaCp2, whose T1 diagnostic is 0.070.", "ωB97M-V": 376.8, "PBE0-D3(BJ)": 350.9, "r²SCAN-D4": 343.5, "ωB97M(2)": 370.4, "CCSD(T)": 377.2}, {"member": "LaCl2(NHtBu) (Z = Cl)", "ωB97M-V": 402.8, "PBE0-D3(BJ)": 384.1, "r²SCAN-D4": 375.0, "ωB97M(2)": 396.7, "CCSD(T)": 395.0}, {"member": "La(NHtBu)3 (Z = NHtBu, tert-butylamido)", "ωB97M-V": 376.9, "PBE0-D3(BJ)": 354.7, "r²SCAN-D4": 347.2, "ωB97M(2)": 365.1, "CCSD(T)": 367.7}], "agreement": {"margin": 4.0, "all methods": {"on_each_member's_sign": {"agree": 3, "disagree": 0}, "on_each_pair's_order": {"agree": 2, "disagree": 0, "too_close_to_tell": 1}}, "PBE0-D3(BJ) against ωB97M-V": {"on_each_member's_sign": {"agree": 3, "disagree": 0}, "on_each_pair's_order": {"agree": 2, "disagree": 0, "too_close_to_tell": 1}, "mean_difference": -22.3, "mean_absolute_difference_as_percent_of_the_mean_size": 5.8, "mean_absolute_difference_in_changes_between_members_as_percent_of_their_mean_size": 27.7}, "r²SCAN-D4 against ωB97M-V": {"on_each_member's_sign": {"agree": 3, "disagree": 0}, "on_each_pair's_order": {"agree": 2, "disagree": 0, "too_close_to_tell": 1}, "mean_difference": -30.3, "mean_absolute_difference_as_percent_of_the_mean_size": 7.9, "mean_absolute_difference_in_changes_between_members_as_percent_of_their_mean_size": 21.2}, "ωB97M(2) against ωB97M-V": {"on_each_member's_sign": {"agree": 3, "disagree": 0}, "on_each_pair's_order": {"agree": 2, "disagree": 0, "too_close_to_tell": 1}, "mean_difference": -8.1, "mean_absolute_difference_as_percent_of_the_mean_size": 2.1, "mean_absolute_difference_in_changes_between_members_as_percent_of_their_mean_size": 21.9}, "CCSD(T) against ωB97M-V": {"on_each_member's_sign": {"agree": 3, "disagree": 0}, "on_each_pair's_order": {"agree": 2, "disagree": 0, "too_close_to_tell": 1}, "mean_difference": -5.53, "mean_absolute_difference_as_percent_of_the_mean_size": 1.5, "mean_absolute_difference_in_changes_between_members_as_percent_of_their_mean_size": 36.9}}}, {"quantity": "the length of the bond that breaks, in Å", "methods_and_checks": ["Relaxed in PBE0-D3(BJ), in the DFT code. On 33 measured gas-phase bond lengths, PBE0-D3(BJ) is off by a mean of 0.009 Å (0.5%), and passes the marks that were set beforehand."], "members": [{"member": "LaCp2(NHtBu) (Z = Cp)", "PBE0-D3(BJ)": 2.271}, {"member": "LaCl2(NHtBu) (Z = Cl)", "PBE0-D3(BJ)": 2.206}, {"member": "La(NHtBu)3 (Z = NHtBu, tert-butylamido)", "PBE0-D3(BJ)": 2.284}]}]}